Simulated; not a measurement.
{"property": "capture of carriers at a defect's level", "host": "α-quartz SiO₂", "formula": "SiO2", "space_group": "P3_221", "defect": "Hf on a site of Si next to N on a site of O", "symbol": "Hf_Si–N_O", "level": "(+1/0)", "series": ["Capture at the levels of Hf_Si–N_O in α-quartz SiO₂", "Capture at the (+1/0) level of Hf_Si in α-quartz SiO₂, alone and with a neighbouring defect", "Capture at the (+1/0) level of N_O in α-quartz SiO₂, alone and with a neighbouring defect"], "method": "Every value is calculated by DFT, and not measured, in our plane-wave PAW DFT code. Each is under its method's name: the screened hybrid HSE06; DD-r²SCAN, which is r²SCAN with a share of 1/ε∞ = 0.417 of unscreened exact exchange; the middle-range hybrid HISS; or plain r²SCAN, whose gap is too narrow. The cell has 144 sites, on r²SCAN's lattice, with one mean-value k-point and smooth cutoffs centred on 510 eV (HSE06 and HISS) and 540 eV (DD-r²SCAN and r²SCAN). Each charge's start came from a search of many sites, shapes and spins in r²SCAN and HSE06, on an earlier build. HSE06 relaxed those starts. To find two states that a downhill path joins, one charge's structure is then given the other charge and relaxed. Each method relaxed both states at those spins, and followed each along the line through the minima, with closed shells kept unpolarised. Lower electronic states were searched for at both minima's structures, and not at the other points. The points take a looser SCF tolerance than the default, which moved a test's energy by under 0.2 meV. Where the carrier leaves its orbital on the defect, the difference of the two curves is extended as a straight line. Levels have Kumagai and Oba's correction (Phys. Rev. B 89, 195205), and count from that method's own band edges. The ions beyond the cell are added, as a second vibration that a point charge displaces, to the relaxation energies, Huang–Rhys factors, light, barriers and cross-sections. Cross-sections follow Alkauskas, Yan and Van de Walle (Phys. Rev. B 90, 075202), on each method's anharmonic curves. All take HSE06's electron–phonon coupling with the bands within 26 meV of the edge, uncorrected for the cell's charge, and a point charge's Sommerfeld factor at HSE06's harmonic mean mass. That analysis is by our own code. There is no spin–orbit coupling, dispersion term, vibrational entropy or narrowing of the gap by vibrations.", "lab_check": {"result": "This kind missed most of the marks that were set before it was compared with measurements. Only its levels passed. The figures are HSE06's, mostly for Si, Ge and GaN, and no gate oxide or silicon nitride was checked.", "levels": "Passed in HSE06 and DD-r²SCAN, and missed in the other two. 55 of 57 were found, and missed by 0.13 eV on average (10% of the gap), and by up to 0.67. DD-r²SCAN's missed by 0.13, HISS's by 0.18 and r²SCAN's by 0.28. Differences within a host missed by 0.14 eV, which is 90% of their mean size, though those over 0.2 eV had the right sign in 93% of pairs. The only three in oxides (Ga₂O₃ and ZnO) were all about 0.4 eV too shallow (34 to 71% of their depth). HSE06's gaps of GaN and AlN are 8% too narrow, and the other hybrids' 5 to 16% too wide. Oxides' gaps may be further off.", "relaxation_energies": "Missed. 20 were too large by 0.17 eV on average (53% of the measured mean), as an offset and not a factor, and the other hybrids' were larger still. In GaN about 0.07 eV of that comes from how the measured ones are defined. Changes within a host were good to 28%, and those over 0.1 eV had the right sign in 96% of pairs. Ten phonon energies were 37% too low, largely as they leave out the ions beyond the cell.", "light": "Missed. All 16 energies were too low, by 0.45 eV on average (17%; DD-r²SCAN's missed by 12% and HISS's by 11%) and by up to 1.3 in ZnO, though changes over 0.2 eV within a host all had the right sign. Ten widths in GaN were within 11% on average, but their order was unreliable.", "cross_sections": "Missed badly. 30 of 44 got a value. The 16 that release under three times their relaxation energy were off by a median factor of 10, and by up to 10⁵. The other 14 were off by a median factor of about 6,000, and by up to 10¹⁰ or more, nearly all too low, as were all 7 at attractive centres.", "barriers": "Missed. The cross-sections' own had a value for only 11, which missed by 0.02 eV on average, or as much as their size. Of the 16 classical barriers on the curves, 8 were under 0.1 eV, and the rest were 0.12 to 2.3 eV. So a high barrier or a small cross-section here doesn't show that the real capture is slow."}, "known_error": "A random sample, of 69 levels of 25 defects, was repeated in HSE06 in a cell about twice as large, at one k-point. In gaps over 2 eV the levels moved by 0.3% of the gap on average, the relaxation energies by 1.5% of their mean and the barriers by 5% of theirs. In narrower gaps those were 1.3%, 7% and 27%, the last mostly in a few cases. Cross-sections typically moved under twofold, but at worst by over 10⁵ (in Ge). By the later, fuller set of those repeats, about one in nine distances between the minima, and one in seven Huang–Rhys factors, moved by 10% or more. Searching 26 crossings in all coordinates changed their barriers by about 20% of their mean, and lowered 5 by over 0.1 eV. In a small cell, VASP's HSE06 repeated 172 sums of the two relaxation energies to 0.3% of their mean in the wider gaps, and to 0.5% in the narrower. In one more it ended in another electronic state, and was 55% higher. A barrier that rests on an extended curve is rough. Searching 61 defects again, with three times the random moves, found a lower state at 7 of their 183 stable charges (4%).", "definitions": "Q is the mass-weighted distance along the straight line from the higher charge's minimum (x = 0) to the lower's (x = 1). A charge's relaxation energy is its energy at the other's structure above its own minimum. Its phonon energy is from the cell's curvature along Q about that minimum, and its Huang–Rhys factor counts the phonons in its relaxation. A barrier on the curves is the least classical energy at which the two states meet, with the carrier at its band's edge. Tunnelling or a crossing off the line can make a real activation energy far lower, and a repulsive centre's field adds to it. Marcus's is (released − λ)²/4λ, for the mean relaxation energy λ, where the two are within twofold. A capture is inverted if it releases more than the final charge's relaxation energy. Light's energies are vertical ones, between the level and that band's edge. They're given where they lie in the gap and both charges keep the carrier on the defect, and don't show that it glows. A width is at half height, for a Gaussian. It takes one vibration along the line for all those in the cell, and so is narrower than they would give wherever soft and stiff ones both take part. A cross-section is for direct capture by many phonons alone, into one final structure, and is the coefficient over √(3kT/m), with the density-of-states mass. It leaves out capture through excited or hydrogen-like states, other vibrations, Auger capture and light, so a real one can be far larger. The carrier is taken to be in its band, though many oxides trap holes by themselves. A host's atom between the sites, with an empty site beside it, has sometimes just swung aside by about 1 Å, with its bonds whole. A small v is a vacancy.", "notes_with_values_in_HSE06_unless_they_name_another_method": ["Some of these results are doubtful; see the notes after them."], "band_gap_eV": {"HSE06": 7.82, "DD-r²SCAN": 10.58, "HISS": 8.97, "r²SCAN": 6.61}, "level_above_valence_band_eV": {"HSE06": 1.76, "DD-r²SCAN": 3.58, "HISS": 2.5, "r²SCAN": 0.88}, "distance_between_the_minima_u½Å": {"HSE06": 11.53, "DD-r²SCAN": 12.62, "HISS": 12.54, "r²SCAN": 10.87}, "longest_move_of_an_atom_Å": {"HSE06": 0.76, "DD-r²SCAN": 0.82, "HISS": 0.82, "r²SCAN": 0.72}, "part_of_each_relaxation_energy_from_ions_beyond_the_cell_eV": 0.33, "states": [{"charge": 1, "net_spin_μB": 2, "structure_in_HSE06": "One Hf lies between the sites, with 5 O at 1.89 to 2.85 Å and 1 N at 2.34 Å. One N lies 0.37 Å from a 2-fold site of O, with 1 Si at 1.81 Å and 1 Hf at 2.34 Å. A 4-fold site of Si is empty, 1.04 Å from the Hf and 1.32 Å from the N. Those two atoms are 2.34 Å apart.", "relaxation_is_a_rough_one_from_an_extended_curve_in": "r²SCAN", "relaxation_energy_eV": {"HSE06": 1.45, "DD-r²SCAN": 1.69, "HISS": 1.67, "r²SCAN": 1.2}, "phonon_energy_meV": {"HSE06": 15, "DD-r²SCAN": 16, "HISS": 16, "r²SCAN": 15}, "Huang_Rhys_factor": {"HSE06": 76.0, "DD-r²SCAN": 88.0, "HISS": 86.0, "r²SCAN": 62.0}}, {"charge": 0, "net_spin_μB": 1, "structure_in_HSE06": "One Hf lies on a 4-fold site of Si, with 3 O at 1.92 Å and 1 N at 2.02 Å. One N lies on a 2-fold site of O, with 1 Si at 1.69 Å and 1 Hf at 2.02 Å. Those two atoms are 2.02 Å apart.", "relaxation_energy_eV": {"HSE06": 2.48, "DD-r²SCAN": 2.73, "HISS": 2.69, "r²SCAN": 2.28}, "phonon_energy_meV": {"HSE06": 17, "DD-r²SCAN": 17, "HISS": 17, "r²SCAN": 16}, "Huang_Rhys_factor": {"HSE06": 130.0, "DD-r²SCAN": 140.0, "HISS": 140.0, "r²SCAN": 120.0}}], "electron_capture": {"reaction": "Hf_Si–N_O(+1) + e⁻ → Hf_Si–N_O(0)", "centre": "attractive", "energy_released_eV": {"HSE06": 6.07, "DD-r²SCAN": 7.01, "HISS": 6.47, "r²SCAN": 5.73}, "barrier_rests_on_an_extended_curve_in": "HSE06, DD-r²SCAN, HISS and r²SCAN", "barrier_on_the_curves_eV": {"HSE06": "over 2.5", "DD-r²SCAN": "over 2.5", "HISS": "over 2.5", "r²SCAN": "over 2.5"}, "Marcus's_barrier_eV": {"HSE06": 2.14, "DD-r²SCAN": "over 2.5", "HISS": 2.11, "r²SCAN": 2.29}, "emitted_light_eV": {"HSE06": 3.59, "DD-r²SCAN": 4.27, "HISS": 3.78, "r²SCAN": 3.45}, "its_width_at_0_K_eV": {"HSE06": 0.55, "DD-r²SCAN": 0.55, "HISS": 0.55, "r²SCAN": 0.56}, "absorbed_light_that_frees_the_carrier_eV": {"HSE06": 7.52, "DD-r²SCAN": 8.7, "HISS": 8.14}, "doubts_on_the_cross_section": "An attractive centre often captures much faster through its hydrogen-like states.", "direct_multiphonon_cross_section_at_300_K_cm²": {"HSE06": "under 1e-24", "DD-r²SCAN": "under 1e-24", "HISS": "under 1e-24", "r²SCAN": "under 1e-24"}, "in_HSE06": {"coupling_eV_per_u½Å": 0.04, "coupling_taken_at": "Hf_Si–N_O(0)", "Sommerfeld_factor_at_300_K": 25.0}}, "hole_capture": {"reaction": "Hf_Si–N_O(0) + h⁺ → Hf_Si–N_O(+1)", "centre": "neutral", "energy_released_eV": {"HSE06": 1.76, "DD-r²SCAN": 3.58, "HISS": 2.5, "r²SCAN": 0.88}, "barrier_rests_on_an_extended_curve_in": "r²SCAN", "barrier_on_the_curves_eV": {"HSE06": 0.04, "r²SCAN": 0.04}, "Marcus's_barrier_eV": {"HSE06": 0.01, "DD-r²SCAN": 0.21, "HISS": 0.01, "r²SCAN": 0.11}, "emitted_light_eV": {"HSE06": 0.3, "DD-r²SCAN": 1.88, "HISS": 0.83}, "its_width_at_0_K_eV": {"DD-r²SCAN": 0.52, "HISS": 0.52}, "absorbed_light_that_frees_the_carrier_eV": {"HSE06": 4.23, "DD-r²SCAN": 6.31, "HISS": 5.19, "r²SCAN": 3.16}, "direct_multiphonon_cross_section_at_300_K_cm²": {"HSE06": 1.1e-15, "DD-r²SCAN": 1.8e-22, "HISS": 3.6e-17, "r²SCAN": 1e-15}, "its_range_among_the_hybrids_in_decades": 6.8, "in_HSE06": {"coupling_eV_per_u½Å": 0.002, "coupling_taken_at": "Hf_Si–N_O(+1)", "Sommerfeld_factor_at_300_K": 1.0, "coefficient_at_300_K_cm³_per_s": 6.4e-09, "cross_section_cm²": {"150 K": 1.5e-15, "450 K": 9.8e-16}, "its_activation_energy_near_300_K_eV": -0.01}}, "agreement_between_methods": {"the_level_lies": {"in the gap's lower half": "HSE06, DD-r²SCAN, HISS and r²SCAN"}, "the_lower_barrier_on_the_curves_is": {"the hole's": "HSE06, DD-r²SCAN, HISS and r²SCAN"}, "the_electron's_capture_is": {"inverted": "HSE06, DD-r²SCAN, HISS and r²SCAN"}, "the_hole's_capture_is": {"inverted": "HSE06, DD-r²SCAN and HISS", "not inverted": "r²SCAN"}, "range_of_λ_among_the_hybrids_as_percent_of_its_mean": 12}, "atoms_in_HSE06": {"orbital_that_takes_the_carrier": "By Löwdin's projections at x = 0.43 and one k-point, which can make like atoms differ, it has 81% on N1 (mostly p), and 0% on the half of the atoms that is furthest from the defect.", "bonds_and_near_distances_that_change_most_Å_from_+1_to_0": ["O5–Hf1 2.850 → 3.836", "O4–Hf1 2.397 → 3.324", "Hf1–N1 2.339 → 2.018", "Si1–N1 1.807 → 1.691", "Si3–O4 1.701 → 1.626", "O4–Si2 1.684 → 1.625"], "columns": "atom | place at x = 0, in Å from the defect's middle | move to x = 1, in Å | moments at x = 0 and 1, in μB | Bader charges likewise", "nearest_atoms": ["Hf1 | -0.03 0.88 0.70 | 0.00 -0.57 -0.50 | 0.03 0.06 | 2.73 2.67", "N1 | 0.14 -0.91 -0.80 | -0.27 -0.18 -0.45 | 1.67 0.77 | -0.79 -1.43", "Si1 | 0.97 -2.26 -1.67 | -0.04 -0.06 -0.07 | 0.11 0.07 | 3.30 3.31", "O1 | -1.18 -0.36 1.59 | 0.01 -0.09 -0.05 | 0.02 0.02 | -1.47 -1.49", "O2 | -0.69 1.84 -0.79 | 0.00 0.07 0.16 | 0.02 0.01 | -1.48 -1.51", "O3 | 1.83 0.46 0.86 | -0.07 0.06 0.02 | 0.04 0.00 | -1.47 -1.51", "O4 | -0.79 2.47 2.33 | 0.09 0.15 0.16 | 0.00 0.00 | -1.66 -1.68", "O5 | 1.15 3.45 1.08 | 0.15 0.29 0.19 | 0.00 0.00 | -1.67 -1.68", "Si2 | -0.22 3.96 1.79 | 0.06 0.07 0.09 | 0.00 0.00 | 3.33 3.35", "Si3 | -1.67 1.99 3.70 | 0.07 0.07 0.02 | 0.00 0.00 | 3.34 3.35"]}, "curves_in_HSE06": {"columns": "x | Q in u½Å | the cell's energy in eV above its own minimum, of Hf_Si–N_O(+1) | of Hf_Si–N_O(0). Brackets mark a point that the curve leaves out, as one charge's electrons are changing their state there or before it, and a dash one that wasn't obtained.", "points": ["-0.59 | -6.85 | 2.655 | –", "-0.47 | -5.42 | 1.445 | –", "-0.34 | -3.88 | 0.633 | (3.977)", "-0.23 | -2.69 | 0.268 | (3.255)", "0.00 | 0.00 | 0.000 | 2.143", "0.14 | 1.65 | 0.059 | 1.672", "0.29 | 3.29 | 0.188 | 1.279", "0.43 | 4.94 | 0.335 | 0.923", "0.57 | 6.59 | 0.479 | 0.589", "0.71 | 8.24 | 0.632 | 0.296", "0.86 | 9.88 | 0.830 | 0.083", "1.00 | 11.53 | 1.120 | 0.000", "1.19 | 13.73 | 1.720 | 0.180", "1.34 | 15.49 | (2.398) | 0.619", "1.51 | 17.36 | (3.290) | 1.407", "1.68 | 19.34 | – | 2.595"]}, "host_crystal": {"primitive_cell_Å": ["4.9192 0.0000 0.0000", "-2.4596 4.2602 0.0000", "0.0000 0.0000 5.4160"], "supercell_matrix": [[-2, 1, 0], [-2, -3, 0], [2, 1, 2]], "nearest_image_Å": 13, "means_over_directions_in_r²SCAN": {"optical_permittivity": 2.4, "static_permittivity": 4.5, "mean_longitudinal_optical_phonon_meV": 124}, "masses_of_one_band_and_valley_in_HSE06": {"electron": {"density_of_states": 0.49, "harmonic_mean": 0.49}, "hole": {"density_of_states": 4.2, "harmonic_mean": 3.0}}}, "notes_on_the_results": {"notes_with_values_in_HSE06_unless_they_name_another_method": ["In Hf_Si–N_O(+1), Hf has left its site.", "In the search for starts this pair at 0 lay above its separated parts at every Fermi level, so there it isn't bound, and would last only while they can't move.", "In HSE06, DD-r²SCAN, HISS and r²SCAN an atom moves by over 0.6 Å, so one straight vibration describes the change only roughly.", "A level that involves a strongly relaxed state can depend on the cell. "]}, "run_times": ["HSE06 relaxation and search for lower electronic states in our DFT code, 3 runs (144 atoms): 23 to 29 s each on one H100.", "HSE06 in our DFT code: both charges' relaxations, the points of both curves, and the searches for lower electronic states (144 atoms): 249 s on one H100.", "HSE06 relaxation of the perfect supercell, and band edges in the primitive cell, in our DFT code (144 atoms): 15 s on one H200.", "HSE06 electron–phonon couplings with the band edges in our DFT code (144 atoms): 133 s on one H100.", "DD-r²SCAN in our DFT code: both charges' relaxations, the points of both curves, and the searches for lower electronic states (144 atoms): 381 s on one H100.", "DD-r²SCAN relaxation of the perfect supercell, and band edges in the primitive cell, in our DFT code (144 atoms): 14 s on one H200.", "HISS in our DFT code: both charges' relaxations, the points of both curves, and the searches for lower electronic states (144 atoms): 399 s on one H100.", "HISS relaxation of the perfect supercell, and band edges in the primitive cell, in our DFT code (144 atoms): 24 s on one H200.", "r²SCAN in our DFT code: both charges' relaxations, the points of both curves, and the searches for lower electronic states (144 atoms): 1,002 s on 32 vCPUs (AMD EPYC 9755).", "r²SCAN relaxation of the perfect supercell, and band edges in the primitive cell, in our DFT code (144 atoms): 10 s on 32 vCPUs (AMD EPYC)."]}